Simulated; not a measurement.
{"series": "On the (111) face of a bixbyite oxide, a metal atom takes 3 dmae", "what_changes": "the compound", "about": "These values are gathered from the members' own records, and the series may have further members that aren't given here. A pair of members is compared in the methods that have both. The methods disagree on it if two put it in opposite orders, each by more than any stated margin, and it's otherwise too close to tell if one is within that margin. Signs are counted likewise. A percentage is null where the mean size is within the margin. Agreement between methods doesn't show that they're right.", "quantities": [{"quantity": "the energy to take up the last ligand from its acid, in eV", "methods_and_checks": ["A model of a step in thermal atomic layer etching. Materials and reagents are varied systematically, so this pair needn't be a known or workable etch. Each value is the energy of its equation's right side less the left, so a large positive one is a very unfavourable step. What isn't in square brackets is a gas. Each gas is the one written molecule, though some would condense or form dimers, as those of Al and Ga do strongly. Plane-wave PAW DFT, with no zero-point terms. Learned potentials proposed the structures, r²SCAN+rVV10 converged them, and any other method is a single point on those. RPBE has no dispersion term, so can put a state that dispersion binds, as it does a large adsorbed molecule, far too high. This sort missed our check against whether acetylacetone etches oxide powders continuously, a little or not at all, which tests only an order. Over 9 cases, the energy of an atom's whole removal from one flat face in r²SCAN+rVV10 put 7 of 20 like pairs (35%) in the measured order, where the mark was 75% and chance gives 50%. So these energies alone don't tell which oxides an acid etches. No other acid was tested. Split afterwards, 4 of 6 pairs of one valence were right, but only 3 of the other 14. The likely reason is that these energies lack the entropy of the gas that is used up, and so favour a metal that takes more ligands. With two or more ligands on the atom, one search alone can miss a far lower form. "], "members": [{"member": "In₂O₃", "note": "[In with 2 dmae, 2 H] + Hdmae → [In with 3 dmae, 3 H]. With 2 dmae, 1 of the surface's own O has changed site. That state's energy includes this, on which the methods can differ much. dmae is 2-dimethylaminoethoxide. By a learned potential, the surface with 2 dmae on its In atom and 2 H on its O atoms is metastable by about 1.2 eV. Its own record lists a doubt.", "r²SCAN+rVV10": -0.43, "HSE06-D3(BJ)": -0.35, "rev-vdW-DF2": -0.31, "RPBE": 1.08}, {"member": "Y₂O₃", "note": "[Y with 2 dmae, 2 H] + Hdmae → [Y with 3 dmae, 3 H]. With 2 dmae, 2 of the surface's own O have changed site. That state's energy includes this, on which the methods can differ much. With 3 dmae, 3 of the surface's own O have changed site. That state's energy includes this, on which the methods can differ much. dmae is 2-dimethylaminoethoxide. By a learned potential, the surface with 2 dmae on its Y atom and 2 H on its O atoms is metastable by about 1.0 eV.", "r²SCAN+rVV10": -2.01, "HSE06-D3(BJ)": -1.94, "rev-vdW-DF2": -1.69, "RPBE": -0.2, "ωB97M-V": -2.14}], "agreement": {"margin": 0.03, "all methods but RPBE": {"on_each_member's_sign": {"agree": 2, "disagree": 0}, "on_each_pair's_order": {"agree": 1, "disagree": 0}}, "all methods": {"on_each_member's_sign": {"agree": 1, "disagree": 1}, "on_each_pair's_order": {"agree": 1, "disagree": 0}}, "HSE06-D3(BJ) against r²SCAN+rVV10": {"on_each_member's_sign": {"agree": 2, "disagree": 0}, "on_each_pair's_order": {"agree": 1, "disagree": 0}, "mean_difference": 0.075, "mean_absolute_difference_as_percent_of_the_mean_size": 6.1, "mean_absolute_difference_in_changes_between_members_as_percent_of_their_mean_size": 0.6}, "rev-vdW-DF2 against r²SCAN+rVV10": {"on_each_member's_sign": {"agree": 2, "disagree": 0}, "on_each_pair's_order": {"agree": 1, "disagree": 0}, "mean_difference": 0.22, "mean_absolute_difference_as_percent_of_the_mean_size": 18.0, "mean_absolute_difference_in_changes_between_members_as_percent_of_their_mean_size": 12.7}, "RPBE against r²SCAN+rVV10": {"on_each_member's_sign": {"agree": 1, "disagree": 1}, "on_each_pair's_order": {"agree": 1, "disagree": 0}, "mean_difference": 1.66, "mean_absolute_difference_as_percent_of_the_mean_size": 136.1, "mean_absolute_difference_in_changes_between_members_as_percent_of_their_mean_size": 19.0}}}, {"quantity": "the energy for the atom to leave with its ligands, in eV", "methods_and_checks": ["A model of a step in thermal atomic layer etching. Materials and reagents are varied systematically, so this pair needn't be a known or workable etch. Each value is the energy of its equation's right side less the left, so a large positive one is a very unfavourable step. What isn't in square brackets is a gas. Each gas is the one written molecule, though some would condense or form dimers, as those of Al and Ga do strongly. Plane-wave PAW DFT, with no zero-point terms. Learned potentials proposed the structures, r²SCAN+rVV10 converged them, and any other method is a single point on those. RPBE has no dispersion term, so can put a state that dispersion binds, as it does a large adsorbed molecule, far too high. This sort missed our check against whether acetylacetone etches oxide powders continuously, a little or not at all, which tests only an order. Over 9 cases, the energy of an atom's whole removal from one flat face in r²SCAN+rVV10 put 7 of 20 like pairs (35%) in the measured order, where the mark was 75% and chance gives 50%. So these energies alone don't tell which oxides an acid etches. No other acid was tested. Split afterwards, 4 of 6 pairs of one valence were right, but only 3 of the other 14. The likely reason is that these energies lack the entropy of the gas that is used up, and so favour a metal that takes more ligands. With two or more ligands on the atom, one search alone can miss a far lower form. "], "members": [{"member": "In₂O₃", "note": "[In with 3 dmae, 3 H] → [vacancy, 3 H] + In(dmae)₃. By a learned potential, the surface with 3 dmae on its In atom and 3 H on its O atoms is metastable by about 0.6 eV. Its own record lists a doubt.", "r²SCAN+rVV10": 4.04, "HSE06-D3(BJ)": 3.96, "rev-vdW-DF2": 3.16, "RPBE": -0.17, "ωB97M-V": 4.12}, {"member": "Y₂O₃", "note": "[Y with 3 dmae, 3 H] → [vacancy, 3 H] + Y(dmae)₃. With 3 dmae, 3 of the surface's own O have changed site. That state's energy includes this, on which the methods can differ much. By a learned potential, the surface with 3 dmae on its Y atom and 3 H on its O atoms is metastable by about 0.9 eV.", "r²SCAN+rVV10": 6.82, "HSE06-D3(BJ)": 6.97, "rev-vdW-DF2": 6.02, "RPBE": 2.73, "ωB97M-V": 7.25}], "agreement": {"margin": 0.03, "all methods but RPBE": {"on_each_member's_sign": {"agree": 2, "disagree": 0}, "on_each_pair's_order": {"agree": 1, "disagree": 0}}, "all methods": {"on_each_member's_sign": {"agree": 1, "disagree": 1}, "on_each_pair's_order": {"agree": 1, "disagree": 0}}, "HSE06-D3(BJ) against r²SCAN+rVV10": {"on_each_member's_sign": {"agree": 2, "disagree": 0}, "on_each_pair's_order": {"agree": 1, "disagree": 0}, "mean_difference": 0.035, "mean_absolute_difference_as_percent_of_the_mean_size": 2.1, "mean_absolute_difference_in_changes_between_members_as_percent_of_their_mean_size": 8.3}, "rev-vdW-DF2 against r²SCAN+rVV10": {"on_each_member's_sign": {"agree": 2, "disagree": 0}, "on_each_pair's_order": {"agree": 1, "disagree": 0}, "mean_difference": -0.84, "mean_absolute_difference_as_percent_of_the_mean_size": 15.5, "mean_absolute_difference_in_changes_between_members_as_percent_of_their_mean_size": 2.9}, "ωB97M-V against r²SCAN+rVV10": {"on_each_member's_sign": {"agree": 2, "disagree": 0}, "on_each_pair's_order": {"agree": 1, "disagree": 0}, "mean_difference": 0.255, "mean_absolute_difference_as_percent_of_the_mean_size": 4.7, "mean_absolute_difference_in_changes_between_members_as_percent_of_their_mean_size": 12.6}, "RPBE against r²SCAN+rVV10": {"on_each_member's_sign": {"agree": 1, "disagree": 1}, "on_each_pair's_order": {"agree": 1, "disagree": 0}, "mean_difference": -4.15, "mean_absolute_difference_as_percent_of_the_mean_size": 76.4, "mean_absolute_difference_in_changes_between_members_as_percent_of_their_mean_size": 4.3}}}, {"quantity": "the energy of the whole removal from this site, in eV", "methods_and_checks": ["A model of a step in thermal atomic layer etching. Materials and reagents are varied systematically, so this pair needn't be a known or workable etch. Each value is the energy of its equation's right side less the left, so a large positive one is a very unfavourable step. What isn't in square brackets is a gas. Each gas is the one written molecule, though some would condense or form dimers, as those of Al and Ga do strongly. Plane-wave PAW DFT, with no zero-point terms. Learned potentials proposed the structures, r²SCAN+rVV10 converged them, and any other method is a single point on those. RPBE has no dispersion term, so can put a state that dispersion binds, as it does a large adsorbed molecule, far too high. This sort missed our check against whether acetylacetone etches oxide powders continuously, a little or not at all, which tests only an order. Over 9 cases, the energy of an atom's whole removal from one flat face in r²SCAN+rVV10 put 7 of 20 like pairs (35%) in the measured order, where the mark was 75% and chance gives 50%. So these energies alone don't tell which oxides an acid etches. No other acid was tested. Split afterwards, 4 of 6 pairs of one valence were right, but only 3 of the other 14. The likely reason is that these energies lack the entropy of the gas that is used up, and so favour a metal that takes more ligands. With two or more ligands on the atom, one search alone can miss a far lower form. "], "members": [{"member": "In₂O₃", "note": "[surface] + 3 Hdmae → [vacancy, 3 H] + In(dmae)₃. Its own record lists a doubt.", "r²SCAN+rVV10": -0.38, "HSE06-D3(BJ)": -0.12, "rev-vdW-DF2": -0.23, "RPBE": 0.75, "ωB97M-V": -0.33}, {"member": "Y₂O₃", "note": "[surface] + 3 Hdmae → [vacancy, 3 H] + Y(dmae)₃.", "r²SCAN+rVV10": -0.36, "HSE06-D3(BJ)": -0.12, "rev-vdW-DF2": -0.3, "RPBE": 0.29, "ωB97M-V": -0.28}], "agreement": {"margin": 0.03, "all methods but RPBE": {"on_each_member's_sign": {"agree": 2, "disagree": 0}, "on_each_pair's_order": {"agree": 0, "disagree": 1}}, "all methods": {"on_each_member's_sign": {"agree": 0, "disagree": 2}, "on_each_pair's_order": {"agree": 0, "disagree": 1}}, "HSE06-D3(BJ) against r²SCAN+rVV10": {"on_each_member's_sign": {"agree": 2, "disagree": 0}, "on_each_pair's_order": {"agree": 0, "disagree": 0, "too_close_to_tell": 1}, "mean_difference": 0.25, "mean_absolute_difference_as_percent_of_the_mean_size": 67.6, "mean_absolute_difference_in_changes_between_members_as_percent_of_their_mean_size": null}, "rev-vdW-DF2 against r²SCAN+rVV10": {"on_each_member's_sign": {"agree": 2, "disagree": 0}, "on_each_pair's_order": {"agree": 0, "disagree": 0, "too_close_to_tell": 1}, "mean_difference": 0.105, "mean_absolute_difference_as_percent_of_the_mean_size": 28.4, "mean_absolute_difference_in_changes_between_members_as_percent_of_their_mean_size": null}, "ωB97M-V against r²SCAN+rVV10": {"on_each_member's_sign": {"agree": 2, "disagree": 0}, "on_each_pair's_order": {"agree": 0, "disagree": 0, "too_close_to_tell": 1}, "mean_difference": 0.065, "mean_absolute_difference_as_percent_of_the_mean_size": 17.6, "mean_absolute_difference_in_changes_between_members_as_percent_of_their_mean_size": null}, "RPBE against r²SCAN+rVV10": {"on_each_member's_sign": {"agree": 0, "disagree": 2}, "on_each_pair's_order": {"agree": 0, "disagree": 0, "too_close_to_tell": 1}, "mean_difference": 0.89, "mean_absolute_difference_as_percent_of_the_mean_size": 240.5, "mean_absolute_difference_in_changes_between_members_as_percent_of_their_mean_size": null}}}, {"quantity": "the energy of the whole removal from the bulk crystal, in eV", "methods_and_checks": ["A model of a step in thermal atomic layer etching. Materials and reagents are varied systematically, so this pair needn't be a known or workable etch. Each value is the energy of its equation's right side less the left, so a large positive one is a very unfavourable step. What isn't in square brackets is a gas. Each gas is the one written molecule, though some would condense or form dimers, as those of Al and Ga do strongly. Plane-wave PAW DFT, with no zero-point terms. Learned potentials proposed the structures, r²SCAN+rVV10 converged them, and any other method is a single point on those. RPBE has no dispersion term, so can put a state that dispersion binds, as it does a large adsorbed molecule, far too high. This sort missed our check against whether acetylacetone etches oxide powders continuously, a little or not at all, which tests only an order. Over 9 cases, the energy of an atom's whole removal from one flat face in r²SCAN+rVV10 put 7 of 20 like pairs (35%) in the measured order, where the mark was 75% and chance gives 50%. So these energies alone don't tell which oxides an acid etches. No other acid was tested. Split afterwards, 4 of 6 pairs of one valence were right, but only 3 of the other 14. The likely reason is that these energies lack the entropy of the gas that is used up, and so favour a metal that takes more ligands. With two or more ligands on the atom, one search alone can miss a far lower form. "], "members": [{"member": "In₂O₃", "note": "[In's share of the crystal] + 3 Hdmae → In(dmae)₃ + 1.5 H₂O. Its own record lists a doubt.", "r²SCAN+rVV10": 0.86, "HSE06-D3(BJ)": 1.02, "rev-vdW-DF2": 0.69, "RPBE": 1.07, "ωB97M-V": 0.85}, {"member": "Y₂O₃", "note": "[Y's share of the crystal] + 3 Hdmae → Y(dmae)₃ + 1.5 H₂O.", "r²SCAN+rVV10": 1.05, "HSE06-D3(BJ)": 1.28, "rev-vdW-DF2": 0.95, "RPBE": 1.17, "ωB97M-V": 1.1}], "agreement": {"margin": 0.03, "all methods but RPBE": {"on_each_member's_sign": {"agree": 2, "disagree": 0}, "on_each_pair's_order": {"agree": 1, "disagree": 0}}, "all methods": {"on_each_member's_sign": {"agree": 2, "disagree": 0}, "on_each_pair's_order": {"agree": 1, "disagree": 0}}, "HSE06-D3(BJ) against r²SCAN+rVV10": {"on_each_member's_sign": {"agree": 2, "disagree": 0}, "on_each_pair's_order": {"agree": 1, "disagree": 0}, "mean_difference": 0.195, "mean_absolute_difference_as_percent_of_the_mean_size": 20.4, "mean_absolute_difference_in_changes_between_members_as_percent_of_their_mean_size": 36.8}, "rev-vdW-DF2 against r²SCAN+rVV10": {"on_each_member's_sign": {"agree": 2, "disagree": 0}, "on_each_pair's_order": {"agree": 1, "disagree": 0}, "mean_difference": -0.135, "mean_absolute_difference_as_percent_of_the_mean_size": 14.1, "mean_absolute_difference_in_changes_between_members_as_percent_of_their_mean_size": 36.8}, "ωB97M-V against r²SCAN+rVV10": {"on_each_member's_sign": {"agree": 2, "disagree": 0}, "on_each_pair's_order": {"agree": 1, "disagree": 0}, "mean_difference": 0.02, "mean_absolute_difference_as_percent_of_the_mean_size": 3.1, "mean_absolute_difference_in_changes_between_members_as_percent_of_their_mean_size": 31.6}, "RPBE against r²SCAN+rVV10": {"on_each_member's_sign": {"agree": 2, "disagree": 0}, "on_each_pair's_order": {"agree": 1, "disagree": 0}, "mean_difference": 0.165, "mean_absolute_difference_as_percent_of_the_mean_size": 17.3, "mean_absolute_difference_in_changes_between_members_as_percent_of_their_mean_size": 47.4}}}]}